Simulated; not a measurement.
{"formula": "Y6WO12", "space_group": "R-3", "property": "large polarons", "method": {"name": "r²SCAN, by Fröhlich's model and Feynman's solution of it, from the band masses, the Born charges and the vibrations at Γ", "program": "dft", "known_error": "In our tests on six simple semiconductors and halides, the electrons' coupling lay within 20% of the value that follows from measurements in five (listed by Devreese, arXiv:cond-mat/0004497) and was half of it in CuCl (whose measured phonon we took from memory), and holes, edges of d or f bands and compounds of Pb, Bi or Po weren't tested."}, "notes": ["Spin–orbit coupling is left out. Where an edge is made of the levels of W, other than s levels, it can change that carrier's mass severalfold, and the other values change with the mass.", "Masses are in electron masses, at the polar phonons' energy from each band edge, and α is the Fröhlich coupling. The model leaves out short-range forces, which can trap a carrier whatever its α.", "Here k is in the reciprocal vectors of the cell that is given.", "The remaining notes are on the crystal's structure and ground state.", "In a wide-gap oxide of Ti, V, Nb, Ta, Mo or W, the gap in r²SCAN is typically 0 to 15% below the measured edge of absorption, by our tests."], "values": {"electron_frohlich_coupling": 8.27, "electron_polaron_binding_meV": null, "electron_polaron_mass_m_e": null, "hole_frohlich_coupling": null, "hole_polaron_binding_meV": null, "hole_polaron_mass_m_e": null, "mean_longitudinal_polar_phonon_meV": 70}, "structure": {"cell": {"a": 9.762, "c": 9.323}, "sites": [["Y", "18f", 0.0419, 0.2546, 0.6439], ["W", "3a", 0, 0, 0], ["O", "18f", 0.0318, 0.2234, 0.4002], ["O", "18f", 0.0377, 0.1825, 0.8878]], "relaxed_in": "r²SCAN", "starting_structure": "a measured one from the Crystallography Open Database"}, "ground_state": {"method": "r²SCAN", "program": "dft", "energy_above_hull_meV_per_atom": 0, "magnetic_order": "none"}, "notes_on_the_results": {"notes": ["ε∞ is 4.21 and ε₀ is 22.5, and 1/ε∞ − 1/ε₀, as a mean over directions, is 0.192. The longitudinal polar modes that screen most lie between 48 and 86 meV.", "Electrons, at a point near k = (0.02, 0.92, 0.04): the conductivity mass is 9.9, and α uses ⟨√m⟩² = 9.1. Summed over the polar modes, α is 8.27, and with a mean phonon of 70 meV the length √(ħ/2mω) is 2.4 Å. The polaron is bound by 712 meV, and its mass is 430. By direction and band, the masses run from about 5.4 to 19 or more, so one mass stands for them only roughly. The polaron's binding and mass count as no value, since so strongly coupled a carrier may well trap itself and hop, which a large polaron's model doesn't describe. Many carriers would lie further from the edge than the band was followed, so the conductivity mass and the polaron's mass are rough.", "Holes, at a point near k = (0.47, −0.4, 0.17): the conductivity mass is 4.3, and α uses ⟨√m⟩² = 3.6. Summed over the polar modes, α is 5.17, and with a mean phonon of 71 meV the length √(ħ/2mω) is 3.9 Å. The polaron is bound by 394 meV, and its mass is 24. With the band's anisotropy, the coupling adds to the polaron's mass, to first order, as α = 6.25 would in a round band. By direction and band, the masses run from about 1.6 to 11 or more, so one mass stands for them only roughly. The polaron's mass is unsure, since at so strong a coupling it rises steeply with any error in α, and the carrier may trap itself. Many carriers would lie further from the edge than the band was followed, so the conductivity mass and the polaron's mass are rough. None of these numbers for the holes counts as a value, since in some directions their band turns back short of the energy at which its mass is fitted, so that the fitted masses jump from one direction to the next.", "Each band within 0.12 eV of an edge is calculated out to 0.4 Å⁻¹ from it, and interpolated smoothly between the calculated directions. The conductivity mass is from the carriers' mean squared speed in those bands, by Boltzmann's weights. Their kT is set to two fifths of the phonons' energy, so that a parabolic band's current would be carried at that energy.", "For the coupling and the range of masses, a band is taken as a parabola in each direction, which understates α and the polaron's mass where it flattens further out. Where it doesn't reach the phonons' energy, the parabola is fitted where it comes nearest to that, and is rough. In the coupling, a split-off band counts by its Boltzmann factor at 300 K, or is left out if it's over 0.04 eV away and flat in some direction. A polaron's mass is the conductivity mass times the factor that Feynman's whole solution gives for the ellipsoid that best fits its band."]}, "run_times": {"this_property": ["r²SCAN DFPT Γ-point phonons, permittivity and Born charges with their ground state (19 atoms, 54 k-points, 96-point k-mesh for the field's response in a reduced basis): 3.3 min on 16 vCPUs (AMD EPYC).", "r²SCAN single point with band energies, 2 runs (19 atoms, 54 k-points): 22 s (bands at 393 k-points) and 29 s (bands at 392 k-points) on 16 vCPUs (AMD EPYC).", "r²SCAN single point with band energies (19 atoms, 54 k-points, bands at 1 k-point): 7 s on 4 vCPUs (AMD EPYC).", "Together these used 67 vCPU-minutes."]}}